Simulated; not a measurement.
{"material": "amorphous SiO₂/largely crystalline HfO₂ with an oxide layer of 50% Ca and 50% Mg", "family": "dipole layers between amorphous silica and largely crystalline hafnia", "design": {"dopant": "Mg", "codopant": "Ca", "share": 50}, "added_cations_1e14_per_cm2": {"Ca": 3.63, "Mg": 3.63}, "method": "Learned potentials made this structure. NEP89 quenched the two films, and PET-MAD relaxed them, and then, with every mass set to 25 u, melted the middle of the stack at 5000 K, held it at 3200 K for 4.5 ps, cooled it to 1400 K in 9 ps and then to 100 K, and relaxed it. r²SCAN at 500 eV (PAW, Γ point, dipole correction) then relaxed it for up to 12 steps, towards 0.12 eV/Å. Atoms tagged 0 stayed where the potentials put them, and those tagged 2 moved as one body. The undoped stacks' and crystalline oxides' values were calculated beforehand in the DFT code, with the same PAW files. A threshold shift is the vacuum step of a blank, which is the same stack with a layer of HfO₂, less this stack's.", "check_against_measurements": "This method missed its check: for six elements, differences between mean shifts were 0.32 V off, where 0.25 was allowed and predicting no change gives 0.44. That supports a large change's direction, and not its size. The other quantities are unchecked. No measured shift was compared for Ca.", "limits": "There is no silicon channel, gate metal or fixed charge, and the layer was put at the interface by hand. The potentials have no explicit long-range electrostatics. PET-MAD's energies favour large dipoles more than r²SCAN's do, so it probably exaggerates differences between layers. The slab's free faces can set its gap. The melt's height is fixed by an assumed volume for each oxide, which the added thickness mostly repeats.", "note": "This is one small glass. Its step scatters from glass to glass by 0.6 to 1.2 V, depending on the layer, so only the mean of many is a prediction. A state's shares are as the DFT code divides it among the atoms, and another division would give other shares.", "zero_of_the_shifts": "The blank only adds HfO₂ to HfO₂, which should shift nothing, yet its vacuum step lies 0.26 ± 0.05 V from that of the stack with no layer, for an unknown cause. So the zero of these shifts is unsure by about that much, and those from the blank were mostly more negative than the measured ones.", "threshold_shift_of_all_cells_V": {"mean": -0.598, "standard_error": 0.076, "cells": 128, "mean_from_the_stack_with_no_layer": -0.333}, "r2SCAN": {"vacuum_step_hafnia_less_silica_eV": -0.641, "slab_gap_eV": 4.194, "highest_filled_state_shares": {"O": 0.95, "Si": 0.0, "Hf": 0.04, "Mg": 0.01, "Ca": 0.0}, "lowest_empty_state_shares": {"O": 0.39, "Si": 0.0, "Hf": 0.6, "Mg": 0.01, "Ca": 0.0}, "threshold_shift_V": -0.357, "largest_force_left_eV_per_angstrom": 0.541, "dopants": {"Ca": {"effective_coordination_number": 4.69, "oxygen_bond_angstrom": 2.343, "share_of_its_oxygens_on_Si": 0.53, "share_of_its_oxygens_on_Hf": 0.53}, "Mg": {"effective_coordination_number": 4.52, "oxygen_bond_angstrom": 2.042, "share_of_its_oxygens_on_Si": 0.24, "share_of_its_oxygens_on_Hf": 0.76}}, "Si_O_Si_bridges": 45, "oxygens_on_one_Si": 6, "O_O_bonds": 0}, "structure_from_the_learned_potentials": {"cell_angstrom": [10.5, 10.5, 29.0], "elements": "O O Si Si Si Si O Si O O O Si O O O O O O O O Si Si Si Si O O O O O O O Si O O O O O O Si O Si O O O Si Si Si Si O O Si Si Si O O O Si O O O O O O Si Si Si O O O O O O Hf O O O Hf O Hf O O Hf Hf O Hf O O O O Hf O Hf Hf O O O O O O O O O O O O O O O O Hf O O Hf Hf O Hf O O O O Hf Hf Hf O Hf Hf Hf Hf O O O O O O Hf O O O O Hf Hf O O Hf Mg O O O Ca O Mg O Ca Ca Ca O O Mg O Mg", "tags": "0100001111100111010100100100001000100110110110111110111110110001001100001121112222212221222111221122212121111112122221121212122112112221121121211111111111111111", "positions_angstrom": [[1.488, 1.186, 7.294], [3.822, 1.171, 10.656], [5.208, 3.607, 6.638], [2.001, 6.512, 8.859], [0.108, 1.765, 7.989], [2.524, 10.424, 7.068], [0.064, 3.491, 11.674], [8.312, 0.672, 12.237], [3.624, 0.598, 13.452], [5.705, 6.038, 12.659], [2.459, 9.703, 11.419], [10.142, 4.735, 8.289], [2.964, 9.984, 8.587], [6.743, 7.732, 10.75], [5.267, 9.534, 10.113], [8.196, 0.533, 13.798], [0.076, 7.246, 5.495], [0.314, 5.71, 13.836], [6.92, 10.474, 6.507], [6.776, 8.244, 13.33], [5.449, 0.636, 6.841], [6.545, 5.991, 6.78], [4.703, 4.858, 12.115], [3.738, 6.014, 6.503], [5.057, 3.62, 8.255], [6.761, 3.813, 10.077], [7.717, 6.801, 6.024], [5.443, 2.107, 6.161], [2.614, 6.814, 5.671], [1.752, 9.341, 6.137], [2.404, 7.245, 10.245], [5.653, 4.68, 9.318], [9.348, 0.839, 7.479], [1.266, 7.563, 7.863], [10.077, 4.114, 16.184], [9.539, 5.99, 7.468], [3.376, 6.123, 8.088], [4.282, 7.983, 12.092], [9.583, 4.725, 11.182], [9.103, 8.836, 6.61], [5.879, 7.561, 12.134], [0.355, 1.776, 9.602], [10.342, 3.314, 7.508], [7.653, 2.02, 11.661], [7.1, 3.484, 11.6], [9.23, 7.217, 6.424], [2.99, 0.645, 11.996], [8.191, 7.963, 14.152], [4.59, 5.107, 10.487], [9.258, 4.484, 9.619], [0.361, 1.936, 11.214], [4.172, 0.146, 9.466], [2.742, 8.114, 11.581], [8.233, 4.56, 12.06], [10.228, 6.196, 11.381], [1.631, 7.64, 12.664], [0.2, 6.888, 12.788], [7.96, 9.428, 8.704], [9.908, 0.816, 11.857], [7.683, 10.051, 11.244], [6.523, 4.466, 6.212], [3.907, 4.44, 6.075], [3.986, 0.092, 6.321], [6.913, 9.254, 10.071], [1.427, 7.761, 6.246], [8.323, 10.082, 7.277], [5.714, 3.571, 12.444], [3.418, 4.569, 12.977], [5.176, 6.732, 6.313], [1.083, 5.178, 8.899], [6.45, 5.825, 8.431], [5.37, 0.556, 8.46], [5.635, 9.246, 18.087], [2.686, 3.048, 15.719], [7.486, 4.145, 21.683], [9.426, 7.908, 19.104], [4.071, 0.033, 15.513], [9.149, 5.428, 19.872], [7.487, 7.926, 23.062], [0.492, 6.68, 21.48], [3.987, 4.151, 21.692], [5.737, 5.262, 21.966], [3.985, 7.929, 23.068], [5.502, 2.487, 19.061], [5.737, 0.018, 21.975], [0.487, 4.15, 21.692], [9.236, 1.38, 23.455], [2.424, 2.642, 18.844], [2.236, 1.385, 23.462], [3.986, 2.681, 23.086], [5.737, 1.382, 23.452], [0.427, 6.402, 19.43], [7.517, 6.835, 19.318], [10.441, 10.073, 17.326], [2.237, 9.077, 23.499], [2.237, 3.83, 23.505], [4.047, 0.188, 17.608], [2.316, 9.308, 15.492], [9.233, 3.826, 23.504], [0.49, 9.404, 21.682], [3.979, 1.432, 21.499], [8.077, 6.525, 14.838], [2.235, 6.635, 23.446], [9.388, 2.476, 19.202], [7.485, 1.428, 21.497], [9.139, 0.03, 19.893], [0.602, 4.576, 18.512], [5.589, 4.609, 16.061], [5.871, 5.393, 19.75], [5.959, 4.126, 17.913], [5.425, 9.172, 15.854], [3.975, 6.68, 21.482], [0.339, 9.731, 19.159], [0.489, 7.927, 23.067], [5.739, 9.073, 23.494], [2.237, 0.023, 21.98], [7.487, 9.4, 21.676], [1.49, 8.015, 18.729], [7.518, 2.778, 17.598], [3.985, 9.404, 21.682], [1.998, 7.789, 16.747], [0.486, 2.68, 23.087], [3.863, 1.313, 19.283], [9.238, 6.63, 23.434], [7.539, 1.341, 19.11], [9.237, 5.261, 21.966], [2.236, 5.267, 21.971], [4.14, 6.521, 19.342], [5.713, 0.085, 19.782], [5.74, 3.827, 23.505], [4.013, 7.733, 17.721], [2.099, 0.119, 19.852], [5.735, 6.633, 23.433], [0.488, 1.432, 21.5], [7.487, 2.678, 23.083], [2.302, 5.751, 19.948], [7.282, 0.015, 17.62], [9.235, 9.071, 23.492], [7.633, 5.376, 17.843], [9.153, 3.99, 17.895], [9.238, 0.017, 21.975], [4.0, 4.85, 18.146], [7.485, 6.674, 21.478], [2.31, 4.138, 17.305], [0.696, 2.718, 19.864], [5.724, 7.9, 19.658], [7.116, 7.863, 17.589], [8.368, 9.071, 15.321], [4.74, 3.205, 14.624], [2.208, 5.895, 16.33], [8.907, 8.66, 17.184], [0.022, 7.576, 16.319], [0.071, 9.746, 14.994], [1.502, 3.849, 13.926], [6.019, 6.777, 15.771], [9.607, 8.053, 13.259], [5.524, 1.323, 15.351], [7.102, 0.156, 15.463], [1.757, 1.728, 12.025], [9.846, 5.901, 15.48]]}, "structure_after_r2SCAN": {"cell_angstrom": [10.5, 10.5, 29.0], "elements": "O O Si Si Si Si O Si O O O Si O O O O O O O O Si Si Si Si O O O O O O O Si O O O O O O Si O Si O O O Si Si Si Si O O Si Si Si O O O Si O O O O O O Si Si Si O O O O O O Hf O O O Hf O Hf O O Hf Hf O Hf O O O O Hf O Hf Hf O O O O O O O O O O O O O O O O Hf O O Hf Hf O Hf O O O O Hf Hf Hf O Hf Hf Hf Hf O O O O O O Hf O O O O Hf Hf O O Hf Mg O O O Ca O Mg O Ca Ca Ca O O Mg O Mg", "tags": "0100001111100111010100100100001000100110110110111110111110110001001100001121112222212221222111221122212121111112122221121212122112112221121121211111111111111111", "positions_angstrom": [[1.488, 1.186, 7.294], [3.74, 1.136, 10.652], [5.208, 3.607, 6.638], [2.001, 6.512, 8.859], [0.108, 1.765, 7.989], [2.524, 10.424, 7.068], [0.002, 3.487, 11.649], [8.27, 0.606, 12.264], [3.427, 0.296, 13.315], [5.495, 6.051, 12.684], [2.249, 9.645, 11.245], [10.142, 4.735, 8.289], [2.964, 9.984, 8.587], [6.623, 7.671, 10.679], [5.262, 9.56, 10.128], [8.326, 0.432, 13.837], [0.076, 7.246, 5.495], [0.173, 5.714, 13.799], [6.92, 10.474, 6.507], [6.688, 8.244, 13.18], [5.449, 0.636, 6.841], [6.545, 5.991, 6.78], [4.585, 4.806, 12.093], [3.738, 6.014, 6.503], [5.057, 3.62, 8.255], [6.726, 3.746, 10.071], [7.717, 6.801, 6.024], [5.443, 2.107, 6.161], [2.614, 6.814, 5.671], [1.752, 9.341, 6.137], [2.395, 7.188, 10.238], [5.653, 4.68, 9.318], [9.348, 0.839, 7.479], [1.266, 7.563, 7.863], [9.68, 3.447, 15.556], [9.539, 5.99, 7.468], [3.376, 6.123, 8.088], [4.164, 8.052, 12.055], [9.504, 4.698, 11.144], [9.103, 8.836, 6.61], [5.732, 7.553, 12.069], [0.349, 1.782, 9.586], [10.342, 3.314, 7.508], [7.483, 1.934, 11.801], [7.022, 3.424, 11.609], [9.23, 7.217, 6.424], [2.811, 0.533, 11.88], [8.046, 7.822, 13.993], [4.584, 5.11, 10.47], [9.213, 4.456, 9.577], [0.298, 1.946, 11.186], [4.172, 0.146, 9.466], [2.625, 8.094, 11.542], [8.165, 4.5, 12.032], [10.139, 6.17, 11.313], [1.53, 7.588, 12.599], [0.09, 6.864, 12.724], [7.96, 9.428, 8.704], [9.813, 0.835, 11.762], [7.671, 9.979, 11.26], [6.523, 4.466, 6.212], [3.907, 4.44, 6.075], [3.986, 0.092, 6.321], [6.898, 9.218, 10.068], [1.427, 7.761, 6.246], [8.323, 10.082, 7.277], [5.623, 3.557, 12.418], [3.264, 4.428, 12.844], [5.176, 6.732, 6.313], [1.083, 5.178, 8.899], [6.45, 5.825, 8.431], [5.37, 0.556, 8.46], [5.346, 8.496, 17.718], [2.394, 2.471, 15.425], [7.169, 3.409, 21.244], [9.061, 7.256, 18.9], [3.861, -0.723, 15.21], [8.838, 4.704, 19.433], [7.17, 7.19, 22.623], [0.174, 5.943, 21.041], [3.669, 3.415, 21.253], [5.42, 4.526, 21.527], [3.667, 7.193, 22.628], [5.276, 1.77, 18.623], [5.42, -0.719, 21.535], [0.169, 3.414, 21.253], [8.919, 0.644, 23.016], [2.171, 1.974, 18.532], [1.918, 0.649, 23.023], [3.669, 1.945, 22.647], [5.419, 0.646, 23.013], [0.048, 5.696, 18.838], [7.232, 6.076, 18.921], [10.3, 9.31, 17.05], [1.919, 8.341, 23.06], [1.919, 3.093, 23.066], [3.783, -0.512, 17.24], [1.957, 8.72, 15.247], [8.916, 3.089, 23.065], [0.172, 8.668, 21.243], [3.662, 0.696, 21.06], [7.907, 6.311, 14.499], [1.918, 5.899, 23.006], [9.034, 1.798, 18.786], [7.168, 0.691, 21.058], [8.841, -0.647, 19.482], [0.24, 3.758, 18.015], [5.404, 3.875, 15.58], [5.609, 4.654, 19.312], [5.722, 3.379, 17.43], [5.042, 8.324, 15.531], [3.657, 5.944, 21.042], [0.101, 8.983, 18.908], [0.171, 7.191, 22.628], [5.421, 8.337, 23.055], [1.919, -0.713, 21.541], [7.169, 8.664, 21.237], [1.258, 7.342, 18.502], [7.274, 1.91, 17.0], [3.668, 8.668, 21.243], [1.701, 7.147, 16.485], [0.169, 1.944, 22.648], [3.6, 0.616, 18.905], [8.92, 5.894, 22.995], [7.262, 0.636, 18.786], [8.919, 4.525, 21.527], [1.919, 4.531, 21.532], [3.834, 5.789, 18.944], [5.378, -0.637, 19.401], [5.422, 3.091, 23.066], [3.597, 7.074, 17.405], [1.847, -0.573, 19.445], [5.417, 5.897, 22.994], [0.171, 0.696, 21.06], [7.169, 1.942, 22.644], [1.96, 4.954, 19.422], [7.02, -0.749, 17.368], [8.918, 8.334, 23.053], [7.391, 4.598, 17.363], [8.856, 3.199, 17.314], [8.921, -0.719, 21.536], [3.83, 4.178, 17.686], [7.168, 5.938, 21.039], [2.078, 3.485, 17.056], [0.352, 2.056, 19.454], [5.418, 7.159, 19.256], [6.832, 7.112, 17.196], [8.281, 8.824, 15.224], [4.424, 2.448, 14.24], [1.917, 5.244, 16.025], [8.613, 8.058, 16.995], [-0.327, 6.506, 16.662], [-0.152, 9.749, 14.847], [1.354, 3.84, 13.91], [5.804, 6.081, 15.303], [9.479, 8.011, 13.13], [5.286, 0.633, 15.145], [7.102, 0.139, 15.479], [1.675, 1.693, 11.996], [9.444, 5.365, 15.251]]}, "run_times": ["melt and quench of 2 cells with the learned potential PET-MAD, 64 runs (160 atoms): 2,110 to 10,808 s each on 4 vCPUs (AMD EPYC, Intel Xeon).", "r²SCAN relaxation, 128 runs (160 atoms): 82 to 822 s each on 16 vCPUs (AMD EPYC, Intel Xeon).", "HSE06 single point, 4 runs (160 atoms): 378 to 899 s each on 16 vCPUs (AMD EPYC, Intel Xeon)."]}